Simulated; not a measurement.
{"formula": "La2Cu2Ga", "space_group": "Immm", "property": "optical response and colour of a metal", "method": {"name": "r²SCAN", "program": "dft", "known_error": "In our tests on 21 metals, its reflectance near 633 nm missed the measured one by 4 percentage points in the median, but by 19 to 28 in copper, TiN and AuAl₂, and in an earlier test by 38 in VN."}, "notes": ["The spectrum is that of independent particles, without local fields or spin–orbit coupling. The free electrons' damping isn't calculated, but taken as 0.1 eV. The transitions between bands are smeared by 0.1 eV, and their lifetimes, which would smooth peaks and dips, are left out.", "A reflectance is a flat surface's at normal incidence, and the colour is that of its mirror reflection in daylight. They and ε are means over polarisations. The film is free-standing and has that mean ε, and the sunlight is AM1.5G. The sphere is far smaller than the wavelength, and a value for a range is a mean over photon energy.", "r²SCAN puts the filled d bands of Cu too high, so any transitions from them begin too low, in a true metal by some tenths of an eV. r²SCAN misplaces the f levels of La, so the transitions from or to them are unreliable.", "The lowest plasmon is taken as the first energy at which ε₁ rises through zero with an ε₂ under 2, or under 5 if that zero is sharp. The strongest peak of energy loss can lie far higher. Over 8 eV ε₁ often grazes zero, so the plasmon can be many eV wide, and another zero could have counted. Its energy hasn't been tested against measurement."], "caution": "The crystal's structure or ground state is in some doubt; see the notes after the results.", "structure": {"cell": {"a": 4.333, "b": 5.51, "c": 9.197}, "sites": [["La", "4i", 0, 0, 0.303], ["Cu", "4g", 0, 0.2586, 0], ["Ga", "2b", 0, 0.5, 0.5]], "relaxed_in": "r²SCAN", "starting_structure": "a calculated one from the Alexandria database"}, "values": {"unscreened_plasma_energy_of_free_electrons_eV": 3.72, "least_unscreened_plasma_energy_over_polarisations_eV": 3.32, "polarisation_of_plasmon_and_onset": "along b", "lowest_plasmon_eV": 12.03, "interband_onset_eV": null, "reflectance_percent": {"450 nm": 56, "550 nm": 63, "633 nm": 62, "650 nm": 61}, "permittivity_at_633_nm": {"ε1": -7.4, "ε2": 22}, "interband_ε2": {"0.5 eV": 63, "0.75 eV": 47, "1 eV": 39, "1.25 eV": 38, "1.5 eV": 35, "2 eV": 21, "3 eV": 7.2, "5 eV": 7.0}, "plasmonic_quality_−ε1/ε2_at_633_nm": 0.34, "colour_CIELAB": {"L*": 83, "a*": -4, "b*": 6, "C*": 7}, "sunlight_absorbed_by_an_opaque_piece_percent": 37, "daylight_through_a_10_nm_film_percent": 23, "width_of_hyperbolic_range_eV": 0.0, "absorption_of_a_small_sphere_in_water_um2_per_um3": {"400 to 700 nm": 20, "700 to 1350 nm": 4.4}, "mean_interband_ε2_from_800_to_2500_nm": 42}, "ground_state": {"method": "r²SCAN", "program": "dft", "energy_above_hull_meV_per_atom": 48, "magnetic_order": "none", "kind_of_order_is_decided_in_this_method": false}, "notes_on_the_results": {"notes": ["The free electrons' plasma energy is 3.72 eV (3.5 along a, 4.3 along b and 3.3 along c). The plasmon is given for light polarised along b, where the crystal conducts best. That polarisation's ε₁ first rises through zero at 1.09 eV, but with an ε₂ of 37 that is too damped to count as a plasmon. The lowest zero that is sharp, or has little loss, is the plasmon at 12.03 eV.", "Up to 8 eV, the mean ε₂ of the transitions between bands has local peaks of 9.7 at 4.0 eV and 3.8 at 7.4 eV. For light polarised along b, the ε₂ of the transitions between bands is already over 1 at 0.3 eV, the lowest energy that is looked at, so no onset is given. A clear window, in which it stays under 1 just above the plasmon, is looked for only where the plasmon lies under 5 eV.", "At 633 nm, by axis, ε is −6.9 + 19i along a, −14 + 26i along b and −1.1 + 20i along c. Depending on the polarisation, it reflects 61% along a, 69% along b and 55% along c, a contrast of 15 points by the unrounded values.", "The absorption of a small sphere of it in water has no strong, clear peak between 0.5 and 5 eV, but rises to 76 μm² per μm³ by 5 eV. The sphere's plasmon needs ε₁ near −3.5 and a small ε₂.", "From 2.99 eV to 4.01 eV, ε₁ is negative for one polarisation and positive for another, and that is the widest of several such stretches. But to count as hyperbolic it has to be larger in size than ε₂ in both, and no such range is 0.05 eV wide. Within that stretch it comes nearest at 3.16 eV, where ε is 0.63 + 8.4i along a, −4.0 + 6.9i along b and 2.6 + 8.8i along c.", "The remaining notes are on the crystal's structure and ground state.", "Learned potentials relaxed some other structures of this formula and put them higher, and DFT didn't calculate them, so one may still be lower.", "The magnetic order is undecided, since the lowest states are too close to rank with confidence."]}, "run_times": {"this_property": ["r²SCAN single point with independent-particle optics (5 atoms, 576 k-points, 288-point k-mesh for the optics, 94 bands, k·p interpolation between the k-points): 57 s on 4 vCPUs (AMD EPYC)."]}}